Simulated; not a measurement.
{"formula": "Nb2O5", "space_group": "C2/c", "property": "large polarons", "method": {"name": "r²SCAN, by Fröhlich's model and Feynman's solution of it, from the band masses, the Born charges and the vibrations at Γ", "program": "dft", "known_error": "In our tests on six simple semiconductors and halides, the electrons' coupling lay within 20% of the value that follows from measurements in five (listed by Devreese, arXiv:cond-mat/0004497) and was half of it in CuCl (whose measured phonon we took from memory), and holes, edges of d or f bands and compounds of Pb, Bi or Po weren't tested."}, "notes": ["Masses are in electron masses, at the polar phonons' energy from each band edge, and α is the Fröhlich coupling. The model leaves out short-range forces, which can trap a carrier whatever its α.", "Here k is in the reciprocal vectors of the cell that is given.", "The remaining notes are on the crystal's structure and ground state.", "In a wide-gap oxide of Ti, V, Nb, Ta, Mo or W, the gap in r²SCAN is typically 0 to 15% below the measured edge of absorption, by our tests."], "values": {"electron_frohlich_coupling": 2.32, "electron_polaron_binding_meV": 212, "electron_polaron_mass_m_e": 2.8, "hole_frohlich_coupling": 3.75, "hole_polaron_binding_meV": 353, "hole_polaron_mass_m_e": 9.9, "mean_longitudinal_polar_phonon_meV": 89}, "structure": {"cell": {"a": 12.795, "b": 4.893, "c": 5.578, "beta": 104.56}, "sites": [["Nb", "8f", 0.1403, 0.2423, 0.251], ["O", "4e", 0, 0.1057, 0.25], ["O", "8f", 0.1099, 0.4453, 0.9733], ["O", "8f", 0.2055, 0.07, 0.628]], "relaxed_in": "r²SCAN", "starting_structure": "a measured one from the Crystallography Open Database"}, "ground_state": {"method": "r²SCAN", "program": "dft", "energy_above_hull_meV_per_atom": 0, "magnetic_order": "none"}, "notes_on_the_results": {"notes": ["ε∞ is 5.65 and ε₀ is 35.1, and 1/ε∞ − 1/ε₀, as a mean over directions, is 0.146. The longitudinal polar modes that screen most lie between 49 and 119 meV.", "Electrons, at a point near k = (0.75, 0, −0.37): the conductivity mass is 1.6, and α uses ⟨√m⟩² = 1.6. Summed over the polar modes, α is 2.32, and with a mean phonon of 89 meV the length √(ħ/2mω) is 5.2 Å. That is only a few atomic spacings, so the model's values are rough, and the carrier may well trap itself and hop. The polaron is bound by 212 meV, and its mass is 2.8. With the band's anisotropy, the coupling adds to the polaron's mass, to first order, as α = 2.85 would in a round band. By direction and band, the masses run from about 0.62 to 3.2 or more, so one mass stands for them only roughly. Another valley at a point near k = (0.21, 0.47, −0.04), 0.14 eV further from the gap, is left out.", "Holes, at Γ: the conductivity mass is 3.7, and α uses ⟨√m⟩² = 4.2. Summed over the polar modes, α is 3.75, and with a mean phonon of 89 meV the length √(ħ/2mω) is 3.2 Å. The polaron is bound by 353 meV, and its mass is 9.9. With the band's anisotropy, the coupling adds to the polaron's mass, to first order, as α = 4.29 would in a round band. By direction and band, the masses run from about 1.9 to 9.4 or more, so one mass stands for them only roughly. So heavy a carrier, with so short a length, may really be a small polaron, which this model doesn't describe. The band is no ellipsoid, and by a rough estimate its warping could change the polaron's mass by a tenth to a fifth.", "Each band within 0.12 eV of an edge is calculated out to 0.4 Å⁻¹ from it, and interpolated smoothly between the calculated directions. The conductivity mass is from the carriers' mean squared speed in those bands, by Boltzmann's weights. Their kT is set to two fifths of the phonons' energy, so that a parabolic band's current would be carried at that energy.", "For the coupling and the range of masses, a band is taken as a parabola in each direction, which understates α and the polaron's mass where it flattens further out. Where it doesn't reach the phonons' energy, the parabola is fitted where it comes nearest to that, and is rough. In the coupling, a split-off band counts by its Boltzmann factor at 300 K, or is left out if it's over 0.04 eV away and flat in some direction. A polaron's mass is the conductivity mass times the factor that Feynman's whole solution gives for the ellipsoid that best fits its band."]}, "run_times": {"this_property": ["r²SCAN DFPT Γ-point phonons, permittivity and Born charges with their ground state (14 atoms, 60 k-points, 96-point k-mesh for the field's response in a reduced basis): 2.9 min on 16 vCPUs (AMD EPYC).", "r²SCAN single point with band energies, 2 runs (14 atoms, 60 k-points): 5 s (bands at 196 k-points) and 8 s (bands at 105 k-points) on 16 vCPUs (AMD EPYC).", "r²SCAN single point with band energies, 3 runs (14 atoms, 60 k-points): from 6 s (bands at 26 k-points) to 6 s (bands at 34 k-points) on 4 vCPUs (AMD EPYC), summing to 18 s.", "Together these used 51 vCPU-minutes."]}}